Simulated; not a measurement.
{"film": "CoSi2", "face": "CoSi₂(111)", "precursor": "Co(tmeda)Cl2", "co_reactants": ["SiH2Cl2"], "abbreviations": {"tmeda": "tetramethylethylenediamine, C6H16N2"}, "about": "A calculated cycle of thermal atomic layer deposition (ALD), in growth on one face of the film itself, so it says nothing of nucleation on another material. Its values are calculated, and use a measurement only where they say so. The precursor and the process may never have been tried, and volatility wasn't calculated. * marks an adsorbed species, (g) a gas and (s) a solid. Formulas show which atoms are joined, and no multiple bonds.", "caveat": "In rev-vdW-DF2's tests of this slab with Cl, CO and an adatom, a finer k-mesh than the energies' moved an energy of adsorption by up to 0.02 eV (1.6%), a wider cell (where the site was the same) by 0.01 eV (1.2%), and more held layers by 0.09 eV (7.5%), where the percentages are of those energies' mean size.", "series": ["Thermal ALD on CoSi₂(111) with SiH2Cl2, in which the metal's precursor changes", "Thermal ALD on CoSi₂(111) from Co(tmeda)Cl2, in which the co-reactant changes", "Thermal ALD from Co(tmeda)Cl2 and SiH2Cl2, in which the film or its face changes"], "conditions": "Co(tmeda)Cl2 at 10 Pa for 2 s, then SiH2Cl2 at 100 Pa for 10 s, each followed by 5 s in vacuum.", "method": {"slab": "The slab was cut from the crystal at rev-vdW-DF2's lattice (a = 5.349 Å), and is 10.7 Å thick, with its lowest 50% of atoms held and Si outermost. In rev-vdW-DF2 it had the lowest surface energy of 18 endings of 9 low-index faces that aren't polar, each in its smallest cell, at chemical potentials midway between those of the film's equilibria with its two neighbouring solids.", "dft": "Plane-wave PAW DFT in our DFT code. Each adsorbed fragment and each step was calculated alone on a slab about 11 to 14 Å wide. Learned potentials proposed poses and paths, and rev-vdW-DF2 gave the structures and the adsorbates' harmonic vibrations. r²SCAN+rVV10, optB88-vdW and RPBE are single points on those. optB88-vdW is close kin to rev-vdW-DF2, so their agreement shows little. RPBE has no dispersion, and can leave a molecule unbound on those structures, which acts as a false barrier to its landing, so its kinetics means little for bulky precursors.", "network": "The steps were listed by rule: the loss of each ligand, the scissions of small fragments, chosen transfers of H and of ligands, and the ways to volatile products. A step outside that list may be faster. A metal complex or silane that any of our cycles doses is taken only in the pose in which it lands, even where a step makes it on the face. Some have a form that is lower by 0.2 to about 2 eV, so such a step can be far too slow. A larger ligand breaks down only by the one or two routes that a rough search with the learned potential PET-MAD found easiest, and takes H in one order. That choice matters: for one Ru precursor, adding other cycles' carbon fragments cut the growth 7 to 600 times, and the precursor's own deposition thousands of times.", "rates": "Harmonic transition-state theory, on the adsorbates' own modes less a saddle's lowest, with those under 50 cm⁻¹ raised to that, and ideal gases with their full entropy. There's no tunnelling, and equivalent paths count once. Diffusion and a molecule's landing in its adsorbed state are assumed to have no barrier. An atom joins or leaves a solid, with no barrier, as a bare adatom. On a flat face a lone one usually lies well above the solid, so the last ligand may leave more easily at a real step or island. A metal atom can also do so with one of the face's O, as at a kink, and in a further run with one halogen. Either can give etching, which may or may not be real. Where DFT's layers of a compound film's own elements, or of Al or Zn, gather into islands, atoms also pass straight between those and the solids, which can speed etching as well as growth, though a step's values are a lone adatom's. Other atoms first have to leave theirs.", "simulation": "Our own mean-field rate equations, with 15 sites a nm² and nothing fitted to measurements, ran from the clean face for up to 100 cycles. Residues can go on building up for thousands, so even a growth that isn't marked as still changing may later fall, or stop. By-products never return, one with a metal, Si or B but no C or H leaves no faster than its vapour pressure in that functional allows (where it isn't also a reactant, and the calculated solids and 100 Pa of O2 can make it up; RPBE's is often many powers of ten above the others', and can give false etching), and the face keeps its structure. In a cycle, residues stay on top and block the face, and a solid that their chemical potentials favour is only noted. The precursor was also run by itself, on the steps that all its cycles on this face share, and once more with its metal's carbides, nitrides, oxides and phosphides free to grow and one atomic layer of the film within reach. Any carbon of its own can also become graphite, with no barrier, in a third such run, and in no other. In those three its own O, and its N except on a nitride, are crowded as its other fragments are. No other solid has a surface of its own, so the model can miss the growth of an oxide that ends a real window. The cycles ended sooner only where they repeated exactly, or were very slow to integrate. Any others are marked as still changing if their deposit varied by over 5% plus 0.005 atoms a nm² in the last 30, unless they swing. A swing's mean can depend on the time steps. The metal and each calculated compound of the film's two elements can grow, with no barrier to nucleation or to mixing, though a bare metal atom reaches a compound only through its pure solid, and one atomic layer of the earlier film can react in each cycle, or in the whole of a reactant's run by itself. Many windows rest on that depth. Si or B that nothing takes up stays adsorbed, so its dose limits itself by assumption. Bare foreign adatoms that are under 1e-20 a site name no solid, unless the face also holds islands of them, or bare carbon chains.", "crowding": "A fragment's binding weakens as in DFT's layers of it, or of one with the same two or more atoms other than H, and steeply beyond the densest, which a small cell can make too sharp for a large ligand. Any other, and NH3, is raised by the layer's spreading pressure times its van der Waals footprint, and if it's volatile by at most its binding. Any attraction in DFT's layers is left out, unless single atoms gather into islands. A gas with a calculated vapour pressure counts as volatile above 1e-4 Pa, a sharp switch that can itself start or stop the growth. Only this cycle's own layers lend their curves, so another cycle on this face may crowd the same fragment differently. A molecule that may lie on top of the layer takes almost no room, so one that evaporates slowly can pile up past a layer. A metal complex's saddle is raised as its reactants are, and any other by the mean of its two sides. There are no hydrogen bonds between unlike species, so NH3 and H2O are hindered too much. In 5678 of our rev-vdW-DF2 calculations of a fragment or a saddle in a layer of another, made after this rule was chosen, the mean rise was 0.52 eV, and 0.80 eV by this rule, whose mean error was 0.50 eV (77% of the rises' mean size). 40% of those layers were of O, CO, Cl or F, and 75% on pure metals. A full layer can jam, since a step's products need their whole size in it, which can give a false lack of growth. Growth can be very sensitive to those sizes: making one residue 7% smaller cut one cycle's a hundredfold, and giving fragments that differ only in H their own sizes, in place of one, moved some onsets by over 200 K, in several functionals alike. The model also assumes that H crowds only H, that bare metal atoms crowd only each other, that a co-reactant's own O, N, halogen, Si, B, Al or Zn species crowd only each other (but for O beside a halide or oxide precursor), and that all the rest crowd each other. In DFT's layers those groups do crowd each other. The assumption stands in for a real layer's defects and for reactions on top of it, so the groups' amounts can add up to more than a real face holds. One further run has a single group. Where a layer was calculated in two cells, and its lone fragment binds more strongly in the wider one than in the narrower, that gain is left out, as is any smaller repulsion."}, "checks_against_measurements": ["This model missed our pass mark against published processes (70% of each outcome right, and temperatures within 50 K, better than guessing their median and 75% in order). So did an earlier version, whose cases guided its changes. It ran at its own doses, on flat faces, and is fitted to no case, but wasn't built blind to any. Growth counted, self-limited or not, at any temperature that the paper tried, unless one foreign solid stayed favoured. The figures are rev-vdW-DF2's. Its new cases are too few for a pass. Of 6 processes that grew the metal, it grew it in 3, but all of those are just old cases with one more dose. In 6 that grew an oxide or a nitride, it grew no metal, but nothing else either. For 7 precursors, its temperatures of decomposition were a mean 219 K from the published ones (42% of the absolute temperature; +162 K with its sign), or 120 K (23%; +40 K) if their carbon can become graphite, against 85 K for guessing their median. Many of the published ones are only upper bounds, and one is disputed. On the old cases, which are no test of the changes, it grew the metal in 19 of the 24 that did (RPBE in 4, and rev-vdW-DF2 in 2 if every adsorbate crowds every other), and wrongly in 3 of the 11 that didn't. It was off by 78 K (16%; +58 K) in 18 lowest reported temperatures of growth, against 47 K for guessing, and by 267 K (50%; +255 K) in 8 of decomposition, or 126 K (24%; +37 K) with graphite, against 86 K. Temperatures outside 50 to 650 °C count as those ends, and without graphite 9 of the 15 precursors didn't decompose below 650 °C. Most of the processes that grew the metal burn the ligands of Ru, Rh or Ir, and none confirms the model's growth from a chloride, or of a silicide or an aluminide.", "Against the tabulated enthalpies of 26 whole reactions of 12 precursors (halides, carbonyls and RuO₄), for each molecule of precursor, the mean absolute error was 1.57 eV (47% of the mean size) in rev-vdW-DF2, 1.59 (47%) in r²SCAN+rVV10, 1.94 (57%) in optB88-vdW and 1.76 (52%) in RPBE. Every one was too far uphill in every method, so the methods' spread doesn't show this error. VASP repeated three of them in all but RPBE, and was a further 0.05 to 0.36 eV uphill (2% to 13% of the error). In rev-vdW-DF2, 93 differences between them of over 0.3 eV (5.1 on average) were 15% off, and 95% had the right sign. So rev-vdW-DF2 missed our pass mark (0.5 eV and 15%). For 3 that burn two precursors' ligands, the mean absolute error was 5.53 eV (8.9% of the mean size) in rev-vdW-DF2, 4.46 (7.1%) in r²SCAN+rVV10, 5.67 (9.1%) in optB88-vdW and 4.88 (7.8%) in RPBE. So rev-vdW-DF2 missed our pass mark (the same).", "Against 15 barriers of small molecules on Ru, Rh, Ir and NiAl, derived from measurements (three are those of functionals that match molecular beams, one of them RPBE), the mean absolute error was 0.41 eV (46% of the mean size) in rev-vdW-DF2, 0.50 (55%) in r²SCAN+rVV10, 0.35 (39%) in optB88-vdW and 0.16 (18%) in RPBE. On average rev-vdW-DF2 put the 7 from the gas 0.56 eV (77%) too low, the 5 splittings on the surface 0.29 eV (31%) too low and the 3 recombinations 0.28 eV (22%) too high. In rev-vdW-DF2, 29 differences between them of over 0.2 eV (0.87 on average) were 58% off, and 86% had the right sign. So rev-vdW-DF2 missed our pass mark (0.2 eV and 25%, with differences under 50% off and 85% right in sign). RPBE met it. Trends between faces are barely tested. No measured case had a halogen, a precursor or a large ligand, or was on Mo or a silicide.", "Against 9 binding energies of H, O and small molecules on Ru, Rh and Ir, derived from measurements, the mean absolute error was 0.33 eV (29% of the mean size) in rev-vdW-DF2, 0.49 (43%) in r²SCAN+rVV10, 0.33 (29%) in optB88-vdW and 0.29 (25%) in RPBE. In rev-vdW-DF2, all of them were too strong. RPBE's error is mostly that of NH₃ and two alkanes, which it binds too weakly or not at all. In rev-vdW-DF2, 7 differences between them of over 0.2 eV (0.61 on average) were 25% off, and 100% had the right sign. So rev-vdW-DF2 missed our pass mark (0.2 eV and 25%, with differences under 50% off and 85% right in sign). Trends between faces are barely tested. No measured case had a halogen, a precursor or a large ligand, or was on Mo or a compound."], "this_network": {"fragments": 85, "steps": {"with a saddle": 122, "with no saddle on their lowest proposed path": 2, "with an estimated top": 4, "dropped, since a fragment of theirs falls apart by itself": 1, "left out for want of a value": 1}, "layers": 18, "left_out": ["Co(tmeda)Cl2* + H* → Co(tmeda)Cl* + HCl*"]}, "how_steps_are_given": "Each functional's list is the reaction energy and the barrier (electronic, in eV), and log10 of the rate constant per second at 200, 300 and 400 °C. All are for the bare face, and count from reactants that lie apart, so crowding changes them. A rate is the constant times each reactant's coverage, and a landing's is for one site at its dose's pressure. The bonds and the prefactor are rev-vdW-DF2's, and the prefactor goes with the electronic barrier at 300 °C. The lists of fastest steps rank only scissions, chosen transfers and desorption, and not additions or most other reverse steps, which may be faster.", "cycle": {"simulation": "rev-vdW-DF2's at 375 °C", "outcome": "self-limited growth; a dose converts or removes nearly all of the main solid within reach, so the amounts may depend on that assumed depth", "its last cycle's balance for each Co atom, to two figures, without traces but with side reactions, which an endless supply of gas can make huge": "Co(tmeda)Cl2(g) + 4.7 SiH2Cl2(g) → 0.96 CoSi2(s) + 0.035 CoSi(s) + 0.87 tmeda(g) + 0.12 HN(CH3)2(g) + 0.13 CH3NCH2(g) + 2.7 SiCl2(g) + 0.12 C2H2(g) + 1.8 H2(g) + 5.9 HCl(g)", "route": "One closed route along that cycle's net flows, for one unit of CoSi2. Others run beside it, so its net reaction needn't be the balance.", "net": {"reaction": "Co(tmeda)Cl2(g) + 3 SiH2Cl2(g) → CoSi2(s) + tmeda(g) + SiCl2(g) + 6 HCl(g)", "electronic energy, and free energy at 200, 300 and 400 °C with each gas at 1 bar, in eV": {"rev-vdW-DF2": [3.37, 0.72, 0.22, -0.29], "r²SCAN+rVV10": [4.93, 2.27, 1.77, 1.27], "optB88-vdW": [4.1, 1.44, 0.94, 0.44], "RPBE": [3.43, 0.77, 0.27, -0.24]}, "agreement": "The functionals agree on the sign at 300 °C, where they differ by up to 1.55 eV, or 194% of its mean size.", "by_other_methods": {"about": "Enthalpy at 298 K, partly from measurement. The gases and the solid's free atoms are in each method, in Gaussians, with rev-vdW-DF2's vibrations. The atoms condense by their elements' measured enthalpies of sublimation (CRC Handbook, 2000), and a compound forms from its elements in rev-vdW-DF2. It has no spin–orbit coupling, whose lowering of a heavy atom would put deposition further downhill. No rate or simulation uses it. Against the tabulated enthalpies of 12 reductions of gaseous halides and oxides by H₂, the mean absolute error was 0.46 eV (20% of the mean size) in ωB97M-V, 0.55 (23%) in ωB97M(2) and 0.35 (15%) in CCSD(T). So ωB97M-V missed our pass mark (0.5 eV and 15%). On the 26 reactions by which the slabs' methods were checked, the mean absolute error was 0.72 eV (21% of the mean size) in ωB97M-V, 0.85 (25%) in ωB97M(2) and 0.32 (9.4%) in CCSD(T). On the 3 that burn ligands, the mean absolute error was 1.68 eV (2.7% of the mean size) in ωB97M-V, 1.68 (2.7%) in ωB97M(2) and 0.32 (2.1%) in CCSD(T) (on the 1 that gave a value). No scored case had Rh or Ir. The double hybrid ωB97M(2) can break down on Ni and Co complexes: it gives 4.0 eV for Ni(CO)4 → Ni + 4 CO, over twice CCSD(T)'s 1.9. No scored case had Co.", "enthalpy_at_25_°C_eV": {"ωB97M-V": 4.27, "ωB97M(2)": 4.43}}}, "doses": [{"dose": "Co(tmeda)Cl2", "sum": "CoSi2(s) + Co(tmeda)Cl2(g) → Co2Si(s) + tmeda(g) + SiCl2(g)", "steps": [{"step": "Co(tmeda)Cl2(g) → Co(tmeda)Cl2*", "rev-vdW-DF2": [-2.35, 0.0, 3.7, 3.7, 3.6], "r²SCAN+rVV10": [-2.3, 0.0, 3.7, 3.7, 3.6], "optB88-vdW": [-2.35, 0.0, 3.7, 3.7, 3.6], "RPBE": [-0.3, 0.0, -0.2, -0.5, -0.7]}, {"step": "Co(tmeda)Cl2* → Co(tmeda)Cl* + Cl*", "rev-vdW-DF2": [-0.58, 0.09, 11.7, 11.8, 12.0], "r²SCAN+rVV10": [-0.11, 0.07, 11.9, 12.0, 12.1], "optB88-vdW": [-0.38, 0.1, 11.6, 11.8, 11.9], "RPBE": [-0.42, 0.07, 11.9, 12.0, 12.1], "bonds_at_the_saddle": "Co–Cl 3.03 Å", "log10_prefactor": 12.6}, {"step": "Co(tmeda)Cl* → Co(tmeda)* + Cl*", "note": "Its lowest proposed path had no saddle. Any further barrier is the height of a pose on that path over the lowest one.", "rev-vdW-DF2": [-0.38, 0.1, 12.3, 12.6, 12.8], "r²SCAN+rVV10": [-0.41, 0.12, 12.1, 12.4, 12.7], "optB88-vdW": [-0.35, 0.13, 12.0, 12.3, 12.6], "RPBE": [-0.45, 0.16, 11.7, 12.1, 12.4], "log10_prefactor": 13.5}, {"step": "Co(tmeda)* → Co* + tmeda*", "rev-vdW-DF2": [0.13, 0.61, 6.6, 7.7, 8.5], "r²SCAN+rVV10": [-0.07, 0.47, 8.1, 9.0, 9.6], "optB88-vdW": [0.16, 0.6, 6.7, 7.8, 8.6], "RPBE": [0.24, 0.51, 7.7, 8.6, 9.3], "bonds_at_the_saddle": "Co–N 2.97 Å", "log10_prefactor": 13.1}, {"step": "tmeda* → tmeda(g)", "rev-vdW-DF2": [1.64, 1.64, 2.9, 5.7, 7.6], "r²SCAN+rVV10": [1.88, 1.88, 0.4, 3.6, 5.9], "optB88-vdW": [1.7, 1.7, 2.4, 5.2, 7.2], "RPBE": [-0.05, 0.0, 13.0, 13.1, 13.1], "log10_prefactor": 20.2}, {"step": "Co* → Co(s)", "reaction_energy_eV": {"rev-vdW-DF2": 0.24, "r²SCAN+rVV10": 0.29, "optB88-vdW": 0.21, "RPBE": 0.38}}, {"step": "SiCl2* → SiCl2(g)", "rev-vdW-DF2": [2.25, 2.25, -6.1, -2.1, 0.6], "r²SCAN+rVV10": [2.75, 2.75, -11.4, -6.5, -3.1], "optB88-vdW": [2.19, 2.19, -5.4, -1.5, 1.1], "RPBE": [1.6, 1.6, 0.9, 3.6, 5.5], "log10_prefactor": 17.7}, {"step": "SiCl* + Cl* → SiCl2*", "rev-vdW-DF2": [-0.04, 0.68, 6.0, 7.2, 8.1], "r²SCAN+rVV10": [0.22, 1.02, 2.3, 4.2, 5.5], "optB88-vdW": [-0.2, 0.53, 7.6, 8.5, 9.2], "RPBE": [0.05, 0.82, 4.5, 6.0, 7.1], "bonds_at_the_saddle": "Si–Cl 2.74 Å", "log10_prefactor": 13.2}, {"step": "CoSi2(s) → CoSi(s) + Si*", "times": "2", "reaction_energy_eV": {"rev-vdW-DF2": 0.13, "r²SCAN+rVV10": 0.12, "optB88-vdW": 0.24, "RPBE": -0.01}}, {"step": "2 CoSi(s) → Co2Si(s) + Si*", "reaction_energy_eV": {"rev-vdW-DF2": 0.98, "r²SCAN+rVV10": 0.86, "optB88-vdW": 0.92, "RPBE": 0.86}}, {"step": "1/2 Co(s) + Si* → 1/2 CoSi2(s)", "times": "2", "reaction_energy_eV": {"rev-vdW-DF2": -0.63, "r²SCAN+rVV10": -0.51, "optB88-vdW": -0.66, "RPBE": -0.47}}, {"step": "Cl* + Si* → SiCl*", "rev-vdW-DF2": [-0.26, 0.39, 8.7, 9.4, 10.0], "r²SCAN+rVV10": [-0.38, 0.58, 6.6, 7.7, 8.5], "optB88-vdW": [-0.25, 0.28, 9.9, 10.4, 10.8], "RPBE": [-0.49, 0.44, 8.1, 9.0, 9.5], "bonds_at_the_saddle": "Si–Cl 3.12 Å", "log10_prefactor": 12.8}]}, {"dose": "SiH2Cl2", "sum": "Co2Si(s) + 3 SiH2Cl2(g) → 2 CoSi2(s) + 6 HCl(g)", "steps": [{"step": "SiH2Cl2(g) → SiH2Cl2*", "times": "3", "rev-vdW-DF2": [-0.35, 0.0, 4.9, 4.9, 4.7], "r²SCAN+rVV10": [-0.36, 0.0, 4.9, 4.9, 4.8], "optB88-vdW": [-0.44, 0.0, 4.9, 4.9, 4.8], "RPBE": [0.18, 0.18, -0.3, 0.2, 0.7]}, {"step": "SiH2Cl2* → SiHCl2* + H*", "times": "3", "rev-vdW-DF2": [-1.04, 0.35, 8.9, 9.4, 9.9], "r²SCAN+rVV10": [-1.28, 0.26, 9.8, 10.2, 10.5], "optB88-vdW": [-0.88, 0.4, 8.2, 8.9, 9.4], "RPBE": [-0.76, 0.36, 8.7, 9.3, 9.7], "bonds_at_the_saddle": "Si–H 1.52 Å", "log10_prefactor": 12.5}, {"step": "SiHCl2* → SiCl2* + H*", "times": "3", "rev-vdW-DF2": [-0.17, 0.35, 9.0, 9.6, 10.1], "r²SCAN+rVV10": [-0.36, 0.23, 10.3, 10.7, 10.9], "optB88-vdW": [-0.09, 0.4, 8.5, 9.2, 9.7], "RPBE": [-0.21, 0.33, 9.2, 9.8, 10.2], "bonds_at_the_saddle": "Si–H 2.43 Å", "log10_prefactor": 12.7}, {"step": "SiCl2* → SiCl* + Cl*", "times": "3", "rev-vdW-DF2": [0.04, 0.71, 5.3, 6.7, 7.6], "r²SCAN+rVV10": [-0.22, 0.8, 4.4, 5.9, 6.9], "optB88-vdW": [0.2, 0.73, 5.2, 6.5, 7.5], "RPBE": [-0.05, 0.77, 4.8, 6.2, 7.2], "bonds_at_the_saddle": "Si–Cl 2.74 Å", "log10_prefactor": 12.9}, {"step": "SiCl* → Cl* + Si*", "times": "3", "rev-vdW-DF2": [0.26, 0.64, 6.3, 7.5, 8.3], "r²SCAN+rVV10": [0.38, 0.96, 2.9, 4.7, 6.0], "optB88-vdW": [0.25, 0.52, 7.6, 8.6, 9.2], "RPBE": [0.49, 0.93, 3.3, 5.0, 6.2], "bonds_at_the_saddle": "Si–Cl 3.12 Å", "log10_prefactor": 13.2}, {"step": "1/3 Co2Si(s) + Si* → 2/3 CoSi2(s)", "times": "3", "reaction_energy_eV": {"rev-vdW-DF2": -0.41, "r²SCAN+rVV10": -0.37, "optB88-vdW": -0.47, "RPBE": -0.28}}, {"step": "Cl* + H* → HCl*", "times": "6", "rev-vdW-DF2": [1.07, 1.29, 0.7, 3.0, 4.7], "r²SCAN+rVV10": [1.38, 1.6, -2.5, 0.3, 2.4], "optB88-vdW": [1.01, 1.28, 0.9, 3.1, 4.8], "RPBE": [0.81, 1.18, 1.9, 4.0, 5.5], "bonds_at_the_saddle": "Cl–H 1.49 Å", "log10_prefactor": 14.4}, {"step": "HCl* → HCl(g)", "times": "6", "rev-vdW-DF2": [0.22, 0.22, 12.0, 12.2, 12.4], "r²SCAN+rVV10": [0.22, 0.22, 12.0, 12.3, 12.4], "optB88-vdW": [0.25, 0.25, 11.6, 12.0, 12.2], "RPBE": [0.0, 0.0, 13.0, 13.1, 13.1], "log10_prefactor": 14.2}]}]}, "competing_reactions": {"fastest_steps_of_each_reactant_and_ligand": {"Co(tmeda)Cl2*": [{"step": "Co(tmeda)Cl2* + Si* → Co(tmeda)Cl* + SiCl*", "rev-vdW-DF2": [-0.83, 0.0, 12.5, 12.2, 12.1], "r²SCAN+rVV10": [-0.49, 0.47, 5.9, 6.8, 7.4], "optB88-vdW": [-0.63, 0.0, 11.8, 11.7, 11.6], "RPBE": [-0.9, 0.09, 9.9, 10.1, 10.2], "bonds_at_the_saddle": "Co–Cl 2.36 Å, Cl–Si 2.70 Å", "log10_prefactor": 12.2}, {"step": "Co(tmeda)Cl2* → Co(tmeda)Cl* + Cl*", "values": "as above"}, {"step": "Co(tmeda)Cl2* + SiH3* → Co(tmeda)Cl* + SiH3Cl*", "note": "Its top isn't a converged saddle, but is held where a learned potential's was.", "rev-vdW-DF2": [0.2, 0.38, 7.8, 8.4, 8.9], "r²SCAN+rVV10": [0.92, 0.92, 3.5, 5.3, 6.7], "optB88-vdW": [0.23, 0.38, 7.8, 8.4, 8.9], "RPBE": [0.05, 0.45, 7.0, 7.8, 8.3], "log10_prefactor": 11.7}, {"step": "Co(tmeda)Cl2* → Co(tmeda)Cl2(g)", "rev-vdW-DF2": [2.35, 2.35, -5.0, -0.8, 2.1], "r²SCAN+rVV10": [2.3, 2.3, -4.4, -0.3, 2.5], "optB88-vdW": [2.35, 2.35, -5.0, -0.8, 2.1], "RPBE": [0.3, 0.3, 13.0, 13.1, 13.1], "log10_prefactor": 19.9}], "SiH2Cl2*": [{"step": "SiH2Cl2* → SiH2Cl2(g)", "rev-vdW-DF2": [0.35, 0.35, 12.5, 13.0, 13.1], "r²SCAN+rVV10": [0.36, 0.36, 12.4, 12.9, 13.1], "optB88-vdW": [0.44, 0.44, 11.6, 12.2, 12.6], "RPBE": [-0.18, 0.0, 13.0, 13.1, 13.1], "log10_prefactor": 16.1}, {"step": "SiH2Cl2* → SiHCl2* + H*", "values": "as above"}, {"step": "SiH2Cl2* → SiH2Cl* + Cl*", "rev-vdW-DF2": [-0.74, 0.79, 3.9, 5.3, 6.3], "r²SCAN+rVV10": [-0.97, 0.86, 3.2, 4.7, 5.8], "optB88-vdW": [-0.59, 0.88, 3.0, 4.5, 5.6], "RPBE": [-0.4, 1.01, 1.5, 3.3, 4.6], "bonds_at_the_saddle": "Si–Cl 2.27 Å", "log10_prefactor": 12.2}], "tmeda*": [{"step": "tmeda* → tmeda(g)", "values": "as above"}, {"step": "tmeda* → CH3N(CH3)CH2CHN(CH3)CH3* + H*", "rev-vdW-DF2": [0.04, 1.13, 2.4, 4.3, 5.6], "r²SCAN+rVV10": [-0.22, 1.06, 3.3, 5.0, 6.2], "optB88-vdW": [0.16, 1.26, 1.0, 3.2, 4.6], "RPBE": [0.25, 1.21, 1.6, 3.6, 5.1], "bonds_at_the_saddle": "C–H 1.43 Å", "log10_prefactor": 14.3}, {"step": "tmeda* → CH3N(CH2)CH2CH2N(CH3)CH3* + H*", "rev-vdW-DF2": [0.26, 1.17, 1.5, 3.4, 4.7], "r²SCAN+rVV10": [0.09, 1.03, 2.9, 4.6, 5.7], "optB88-vdW": [0.38, 1.32, -0.1, 2.1, 3.6], "RPBE": [0.4, 1.37, -0.7, 1.6, 3.2], "bonds_at_the_saddle": "C–H 1.49 Å", "log10_prefactor": 13.6}]}, "the_precursor_alone": {"about": "One dose and purge of the precursor on the clean face at 400 °C, in rev-vdW-DF2's simulation.", "gases_given_off_less_taken_up_per_nm2": {"Co(tmeda)Cl2(g)": -10, "tmeda(g)": 9.0, "HCl(g)": 3.0, "SiCl2(g)": 3.0, "CH3NCH2(g)": 1.8, "C2H2(g)": 1.2, "HN(CH3)2(g)": 1.0}, "left_on_each_nm2": {"Cl*": 7.7, "Co*": 3.4, "SiCl3*": 0.87, "C2*": 0.19}, "one_of_its_routes": "Co(tmeda)Cl2(g) → Co* + tmeda(g) + 2 Cl*", "steps": [{"step": "Co(tmeda)Cl2(g) → Co(tmeda)Cl2*", "values": "as above"}, {"step": "Co(tmeda)Cl2* → Co(tmeda)Cl* + Cl*", "values": "as above"}, {"step": "Co(tmeda)Cl* → Co(tmeda)* + Cl*", "values": "as above"}, {"step": "Co(tmeda)* → Co* + tmeda*", "values": "as above"}, {"step": "tmeda* → tmeda(g)", "values": "as above"}]}, "by_thermodynamics": {"about": "Each reactant's most favourable overall reaction by itself or with the film, whatever its rate, among the calculated solids and this network's gases, by rev-vdW-DF2's free energy at 300 °C.", "Co(tmeda)Cl2": {"reaction": "9 CoSi2(s) + Co(tmeda)Cl2(g) → 1/2 Si3N4(s) + 10 CoSi(s) + 6 SiC(s) + 1/2 SiCl4(g) + 8 H2(g)", "electronic energy, and free energy at 200, 300 and 400 °C with each gas at 1 bar, in eV": {"rev-vdW-DF2": [-5.91, -11.36, -12.13, -12.9], "r²SCAN+rVV10": [-4.93, -10.39, -11.16, -11.93], "optB88-vdW": [-6.1, -11.55, -12.32, -13.1], "RPBE": [-3.7, -9.15, -9.92, -10.7]}, "agreement": "The functionals agree on the sign at 300 °C, where they differ by up to 2.40 eV, or 21% of its mean size."}, "SiH2Cl2": {"reaction": "SiH2Cl2(g) → 1/2 Si(s) + 1/2 SiCl4(g) + H2(g)", "electronic energy, and free energy at 200, 300 and 400 °C with each gas at 1 bar, in eV": {"rev-vdW-DF2": [-0.11, -0.29, -0.31, -0.35], "r²SCAN+rVV10": [-0.09, -0.27, -0.3, -0.33], "optB88-vdW": [-0.08, -0.26, -0.29, -0.32], "RPBE": [0.05, -0.13, -0.16, -0.19]}, "agreement": "The functionals agree on the sign at 300 °C, where they differ by up to 0.15 eV, or 57% of its mean size."}}, "decomposition_in_the_gas": {"method": "Single points in Gaussian bases in our DFT code, on PBE0-D3(BJ) structures, for the single steps that a search with the learned potential OrbMol-v2 found likeliest. Saddles have transition-state theory's rates, and bonds that break without one a ceiling, from rejoining at every collision. The rates are for 10 Pa of the vapour in 100 Pa of N2, and are forward ones alone, so less is lost where the products rejoin. Surfaces, chains and routes of several steps aren't counted, and can be far faster. Against 5 measured rates of silanes' and aluminium alkyls' eliminations at high pressure, the rates were off by a mean factor of 18.1 in ωB97M-V, 19.8 in PBE0-D3(BJ) and 86.0 in r²SCAN-D4. As free-energy barriers, in ωB97M-V, 8 differences between them of over 0.2 eV (0.68 on average) were 29% off, and 100% had the right sign. So ωB97M-V missed our pass mark (tenfold, with differences under 50% off and 85% right in sign). No transition metal's rate was checked, nor the slowing at low pressure. These rates aren't in the simulation.", "Co(tmeda)Cl2": {"fastest_at_400_°C": "Co(tmeda)Cl2 → CoCl2 + tmeda", "doubts": ["Some of these results are doubtful; see the notes after them."], "log10 of a ceiling on the calculated channels' forward rate per second at 200, 300 and 400 °C": {"ωB97M-V": [-4.8, -0.8, 2.1], "PBE0-D3(BJ)": [-4.5, -0.5, 2.3], "r²SCAN-D4": [-4.4, -0.4, 2.4], "ωB97M(2)": [-6.2, -1.9, 1.1], "CCSD(T)": [-8.2, -3.5, -0.3]}, "notes_on_the_results": {"doubts": ["ωB97M-V's energy of Co(tmeda)Cl2 → CoCl2 + tmeda is 30 kJ/mol below CCSD(T)'s 259 (both electronic), so the main value is unsure."]}}, "SiH2Cl2": {"fastest_at_400_°C": "SiH2Cl2 → SiHCl + HCl", "log10 of the calculated channels' forward rate per second at 200, 300 and 400 °C": {"ωB97M-V": [-18.9, -13.3, -9.4], "PBE0-D3(BJ)": [-17.4, -12.1, -8.4], "r²SCAN-D4": [-18.2, -12.7, -8.9], "ωB97M(2)": [-19.7, -14.0, -10.0], "CCSD(T)": [-19.3, -13.6, -9.7]}}}}, "simulated_growth": {"about": "Simulated every 25 °C. Growth is the metal's atoms a nm² in the last cycle, and counts from 0.15. It's unlimited, as in chemical vapour deposition, if it's over 30 or if a dose of the precursor by itself still deposits over a quarter as much after 200 to 1,900 s of it, on the shared steps, which lack any traps or routes that this cycle's add. That deposit may then still be changing, by tenfold or more. What one reactant deposits otherwise is named at about that share, and etching is a net loss of the metal. Such rates assume an endless supply of gas. Self-limited growth needn't be saturated, since the cycle may clear the residues that stop a reactant by itself. A window is where growth is self-limited, the metal's share of the deposit is within 9 at.% of the film's, the precursor doesn't go on depositing with its residues, and no foreign solid is named. One is named only if it's favoured at the end of every dose (in unlimited growth, of the precursor's), among the elements and the incomplete set of compounds, nearly all binary, that were calculated. The face also has to hold over one atom a nm² of each of its foreign elements, even if only in whole ligands, so a solid may be favoured within a window too. Of several, the one that gains most for each of its atoms is named, though another may be more stable. Wherever growth passed those tests as self-limited, up to five cycles were also run with the precursor's dose 100 times as long, and likewise with that of any co-reactant with Al or Zn. The precursor's part of a deposit is its metal, and that co-reactant's is all the rest. Unless that part was then under 4.5 atoms a nm², or under 7.5 times the usual growth, whole runs followed with the dose 10 and 100 times as long, and one that swings gives its mean. A rise from one length to the next is steep if each usual dose's length adds over 0.15 atoms a nm², and over a quarter of the usual growth. Growth doesn't count as self-limited where that part passes 45 atoms a nm² (80 for the precursor on a metal, with a co-reactant of Si or B, or with one of Al or Zn where the precursor alone deposits under 0.15) with or after a steep rise, even if it then levels off. Where the hundredfold dose gave under 45, but over 13.5 and over 22.5 times the usual growth, a dose 1,000 times as long was run too, which counts only if its own rise is steep. All those runs start from the clean face, which a longer dose can poison sooner, so a rise can be missed. The amounts are given up to 400 °C, and not for the further runs. All four functionals put every checked deposition from a halide, a carbonyl or RuO4 too far uphill, by about half of its enthalpy's mean size, so a lack of growth, or etching, may be false even where they agree.", "doubt": "Any metal from the precursor by itself grows at this compound face's rates, though it would soon cover the face, so such growth may be false. As the precursor lands, a ligand already lets go of much of its hold on the metal, so its binding includes that, and its first barriers aren't those of the whole molecule. Whether a search finds such a form is partly chance, and can make similar precursors' binding differ by over 2 eV. The precursor's carbon has no sink in the model's main runs, so any that stays shuts the face, and limits the growth by assumption. A lack of deposition by the precursor alone, or a window's upper end, is therefore no sign that it's stable. In the other limit, if its carbon can also become graphite with no barrier, which may be too easy, the precursor alone first goes on depositing at 450 °C in rev-vdW-DF2. Only bare C atoms and chains become graphite, so any other fragments can jam the face, and delay that by over 100 K. In rev-vdW-DF2 at 350 to 400 °C a dose converts or removes nearly all of the main solid in the one layer within reach, so with a deeper reach it might go on. Near or below the simulated amounts of Cl*, DFT's layers rebuild the face or react, so their saturation is unsure, and a real face may go on reacting. Whether rev-vdW-DF2 has a window rests on which adsorbates are assumed to crowd each other.", "rev-vdW-DF2": {"outcomes": {"50 to 200 °C": "no growth of CoSi2", "225 to 325 °C": "self-limited growth, off the film's composition", "350 to 500 °C": "self-limited growth; a dose converts or removes nearly all of the main solid within reach, so the amounts may depend on that assumed depth", "525 to 650 °C": "unlimited growth, with solid C favoured; a dose converts or removes nearly all of the main solid within reach, so the amounts may depend on that assumed depth"}, "°C": [100, 150, 200, 250, 300, 350, 400], "Co in a cycle": [0, 0, 0.043, 0.55, 3.7, 11, 20], "Si in a cycle": [0, 0, 0.043, 0.55, 3.7, 17, 40], "Co from the precursor alone, with no sink for its carbon": [0.0061, 0, 0, 0, 0, 0.0078, 0.011], "Co from the precursor alone, if its residues can form solids, and its carbon graphite, with no barrier": [0.0061, 0, 0, 0, 0, 0.018, 0.016], "still_changing_in_the_last_cycle": "175 °C", "C left in broken ligands by its first dose": [0.44, 0.33, 0, 0, 0.0089, 0.11], "at_200_°C_where_the_cycles_give_no_growth": {"left_on_each_nm2": {"Cl*": 8.1, "SiCl3*": 3.2, "SiCl2*": 0.066}, "most_limiting_step": "SiH2Cl2* → SiHCl2* + H*, in the dose and purge of SiH2Cl2. Its barrier on the bare face is 0.35 eV. Made ten times faster both ways, it raises the growth a few cycles later from 0.043 to 0.13, the most of 12 tried that pile up no residue. Over the last 20 of 200 more cycles the mean growth is 0.13 with that haste, and 0.043 without."}}, "r²SCAN+rVV10": {"°C": [100, 150, 200, 250, 300, 350, 400], "Co in a cycle": [0, 0, 0, 0.013, 0.022, 0.17, 0.84], "Si in a cycle": [0, 0, 0, 0.013, 0.022, 0.17, 0.85], "Co from the precursor alone, with no sink for its carbon": [0, 0, 0, 0, 0, -0.0074, 0.0074], "Co from the precursor alone, if its residues can form solids, and its carbon graphite, with no barrier": [0, 0, 0, 0, 0, -0.0074, 0.0083], "still_changing_in_the_last_cycle": "250 to 275 °C", "C left in broken ligands by its first dose": [0.013, 0.051, 0.26, 0.73, 0.083, 0, 0.011], "at_325_°C_where_the_cycles_give_no_growth": {"left_on_each_nm2": {"Cl*": 8.1, "SiCl*": 8.0, "Si*": 0.053}, "most_limiting_step": "Cl* + H* → HCl*, in the dose and purge of SiH2Cl2. Its barrier on the bare face is 1.60 eV. Made ten times faster both ways, it raises the growth a few cycles later from 0.063 to 0.15, the most of 10 tried that pile up no residue. Over the last 20 of 200 more cycles the mean growth is 0.15 with that haste, and 0.063 without."}}, "optB88-vdW": {"outcomes": {"50 to 225 °C": "no growth of CoSi2", "250 to 300 °C": "self-limited growth, off the film's composition", "325 °C": "self-limited growth, off the film's composition; a dose converts or removes nearly all of the main solid within reach, so the amounts may depend on that assumed depth", "350 to 450 °C": "self-limited growth; a dose converts or removes nearly all of the main solid within reach, so the amounts may depend on that assumed depth", "475 to 500 °C": "unlimited growth; a dose converts or removes nearly all of the main solid within reach, so the amounts may depend on that assumed depth", "525 to 650 °C": "unlimited growth, with solid C favoured; a dose converts or removes nearly all of the main solid within reach, so the amounts may depend on that assumed depth"}, "°C": [100, 150, 200, 250, 300, 350, 400], "Co in a cycle": [0, 0, 0.022, 0.33, 3.2, 13, 21], "Si in a cycle": [0, 0, 0.045, 0.33, 3.2, 26, 43], "Co from the precursor alone, with no sink for its carbon": [0, 0, 0, 0, 0.019, 0.006, 0], "Co from the precursor alone, if its residues can form solids, and its carbon graphite, with no barrier": [0, 0, 0, 0, 0.019, 0, 0], "still_changing_in_the_last_cycle": "200 °C", "C left in broken ligands by its first dose": [0, 0, 0, 0, 0, 0.013, 0.062], "at_225_°C_where_the_cycles_give_no_growth": {"left_on_each_nm2": {"Cl*": 8.1, "SiCl3*": 3.2, "Co*": 0.86, "SiCl2*": 0.063}, "most_limiting_step": "Cl* + H* → HCl*, in the dose and purge of SiH2Cl2. Its barrier on the bare face is 1.28 eV. Made ten times faster both ways, it raises the growth a few cycles later from 0.097 to 0.43, the most of 11 tried that pile up no residue. Over the last 20 of 200 more cycles the mean growth is 0.43 with that haste, and 0.097 without."}}, "RPBE": {"outcomes": {"50 to 400 °C": "no growth of CoSi2", "425 to 650 °C": "self-limited growth, off the film's composition"}, "°C": [100, 150, 200, 250, 300, 350, 400], "Co in a cycle": [0, 0, 0, 0, 0.021, 0.059, 0.14], "Si in a cycle": [0, 0, 0, 0, 0.021, 0.058, 0.14], "Co from the precursor alone, with no sink for its carbon": [0, 0, -0.0066, -0.014, 0, 0.017, -0.006], "Co from the precursor alone, if its residues can form solids, and its carbon graphite, with no barrier": [0, 0, -0.0066, -0.014, 0, 0.017, -0.0057], "C left in broken ligands by its first dose": [0, 0, 0, 0, 0, 0, 0], "at_400_°C_where_the_cycles_give_no_growth": {"left_on_each_nm2": {"Co*": 2.8, "CoCl*": 0.42, "C2*": 0.097, "Cl*": 0.055}, "most_limiting_step": "SiH2Cl2* → SiHCl2* + H*, in the dose and purge of SiH2Cl2. Its barrier on the bare face is 0.36 eV. Made ten times faster both ways, it raises the growth a few cycles later from 0.14 to 0.48, the most of 16 tried that pile up no residue. Over the last 20 of 200 more cycles the mean growth is 0.48 with that haste, and 0.14 without."}}, "rev-vdW-DF2, if every adsorbate crowds every other": {"50 to 400 °C": "no growth of CoSi2", "425 °C": "no growth of CoSi2, with solid C favoured", "450 to 475 °C": "self-limited growth, off the film's composition, with solid C favoured", "500 to 550 °C": "unlimited growth, off the film's composition, with solid C favoured", "575 °C": "self-limited growth, off the film's composition, with solid C favoured", "600 to 650 °C": "self-limited growth, off the film's composition, with solid C favoured; a dose converts or removes nearly all of the main solid within reach, so the amounts may depend on that assumed depth"}, "rev-vdW-DF2, if a metal atom can join or leave the film with one halogen, as at a kink": {"50 to 200 °C": "no growth of CoSi2", "225 to 325 °C": "self-limited growth, off the film's composition", "350 to 500 °C": "self-limited growth; a dose converts or removes nearly all of the main solid within reach, so the amounts may depend on that assumed depth", "525 to 650 °C": "unlimited growth, with solid C favoured; a dose converts or removes nearly all of the main solid within reach, so the amounts may depend on that assumed depth"}}, "one_simulated_cycle": {"about": "Cycle 40 of rev-vdW-DF2's simulation at 375 °C, on each nm². Only the largest amounts are given.", "doses": [{"dose": "Co(tmeda)Cl2", "gases_given_off_less_taken_up": {"Co(tmeda)Cl2(g)": -16, "tmeda(g)": 14, "SiCl2(g)": 9.6, "HCl(g)": 2.4, "CH3NCH2(g)": 2.0, "HN(CH3)2(g)": 1.9, "C2H2(g)": 1.8}, "left_after_its_purge": {"Cl*": 7.8, "Co*": 1.9, "SiCl3*": 1.4, "C2*": 0.14}, "change_in_solids": {"CoSi(s)": 7.4, "Co2Si(s)": 5.5, "CoSi2(s)": -4.9}}, {"dose": "SiH2Cl2", "gases_given_off_less_taken_up": {"HCl(g)": 89, "SiH2Cl2(g)": -72, "SiCl2(g)": 32, "H2(g)": 28, "C2H2(g)": 0.14, "SiHCl3(g)": 0.011}, "left_after_its_purge": {"Si*": 13, "Cl*": 2.0, "SiCl*": 1.1}, "change_in_solids": {"CoSi2(s)": 20, "CoSi(s)": -6.9, "Co2Si(s)": -5.5}}]}, "simulated_window_up_to_400_°C": {"rev-vdW-DF2": "350 to 400 °C", "r²SCAN+rVV10": "none", "optB88-vdW": "350 to 400 °C", "RPBE": "none", "agreement": "The functionals disagree on whether there is one.", "rev-vdW-DF2, if every adsorbate crowds every other": "none", "rev-vdW-DF2, if the steps whose tops weren't found have no barrier": "350 to 400 °C", "rev-vdW-DF2, if a metal atom can join or leave the film with one halogen, as at a kink": "350 to 400 °C", "what the precursor's own deposition leaves of each window if its carbon can also become graphite with no barrier": {"rev-vdW-DF2": "350 to 400 °C", "optB88-vdW": "350 to 400 °C"}, "caveat": "Within rev-vdW-DF2's window, a long dose of the precursor by itself favours solid C. It might go on decomposing on that solid, which the model can't show, so a real window may end far lower.", "self-limited growth, without the window's other conditions": {"rev-vdW-DF2": "225 to 400 °C", "r²SCAN+rVV10": "350 to 400 °C", "optB88-vdW": "250 to 400 °C", "RPBE": "none"}}}